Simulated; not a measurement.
{"formula": "NaTl2Br3", "space_group": "Immm", "property": "orbital make-up of the electronic states", "method": {"name": "r²SCAN+rVV10, with Löwdin's projections of the states", "program": "our DFT code", "known_error": "In our tests on 61 crystals, our DFT code and VASP agreed within 0.05 eV on a centre and 1 point on a share nine times in ten, but another choice of orbitals often changes a share by 10 to 60% of itself, and typically moves a centre by 0.1 eV, or by 0.3 for an early metal's d and 0.7 for a metal's p."}, "notes": ["Our DFT code projects the states on free atoms' orbitals, made orthogonal by Löwdin's method, and our own script averages over energy, so counts and shares are approximate.", "A shell's centre is the mean energy of the middle 80% of its filled states, over all its element's atoms, and its marks are the means around their 10% and 90% points. Its count includes its share of the bonds, so a formally empty shell has one too.", "Energies are from the valence-band top, and states are counted down to −17 eV. A shell may have gaps between its marks, so its centre is a mean and needn't be a level. Weight in a distant band can pull a mark far out, and the centre too.", "The shares of the highest filled and the lowest empty state are means over any states that are degenerate with them. Those within 0.3 eV can differ, since a flatter band nearby can outweigh that state.", "The rest of the states lies in shells that aren't named, such as most elements' outer s, or in no orbital, as between the atoms. Most metals' empty p shells aren't projected on, so their neighbours' counts and shares take in part of that weight.", "These states are calculated without spin–orbit coupling, which would split Br 4p and Tl 6p.", "The remaining notes are on the crystal's structure and ground state.", "Without spin–orbit coupling, the gap in r²SCAN+rVV10 of a halide of Tl or Pb is typically about 10% too narrow.", "With spin–orbit coupling a gap in r²SCAN+rVV10 is usually too narrow, so it needn't be nearer the real one than the gap without."], "structure": {"cell": {"a": 4.333, "b": 6.415, "c": 13.996}, "sites": [["Na", "2a", 0, 0, 0], ["Tl", "4i", 0, 0, 0.3285], ["Br", "2d", 0.5, 0, 0.5], ["Br", "4j", 0.5, 0, 0.1423]], "relaxed_in": "r²SCAN+rVV10", "starting_structure": "a calculated one from the Alexandria database"}, "values": {"filled_shells": {"Tl 6s": {"electrons_per_atom": 1.9, "centre_eV": -3.81, "lower_mark_eV": -5.2, "upper_mark_eV": -0.6}, "Tl 6p": {"electrons_per_atom": 0.8, "centre_eV": null, "lower_mark_eV": null, "upper_mark_eV": -1.5}, "Br 4p": {"electrons_per_atom": 5.5, "centre_eV": -1.97, "lower_mark_eV": -3.4, "upper_mark_eV": -0.9}}, "shares_within_0.3_eV_of_the_valence_band_top_percent": {"Br 4p": 65, "Tl 6s": 31, "Tl 6p": 3, "the rest": 1}, "shares_within_0.3_eV_of_the_conduction_band_bottom_percent": {"Tl 6p": 81, "Br 4p": 7, "Tl 6s": 1, "the rest": 11}, "shares_of_the_highest_filled_state_percent": {"Br 4p": 66, "Tl 6s": 31, "Tl 6p": 3, "the rest": 1}, "shares_of_the_lowest_empty_state_percent": {"Tl 6p": 83, "Br 4p": 5, "the rest": 12}}, "ground_state": {"method": "r²SCAN+rVV10", "program": "our DFT code", "energy_above_hull_meV_per_atom": 37, "magnetic_order": "none"}, "notes_on_the_results": {"notes": ["Part of Tl 6p lies far down, among the s bands, which pull its lower mark down to −14.2 eV, and can pull its centre too, which comes out at −4.22 eV, so neither is given as a value."]}, "run_times": {"this_property": ["Our DFT code, r²SCAN+rVV10 single point with density of states (6 atoms, 6×6×6 k-mesh, 14×14×14 k-mesh for the density of states): 21 s on 16 vCPUs (Intel Xeon)."]}}